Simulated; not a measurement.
{"formula": "YI2F", "space_group": "Immm", "property": "orbital make-up of the electronic states", "method": {"name": "r²SCAN+rVV10, with Löwdin's projections of the states", "program": "our DFT code", "known_error": "In our tests on 61 crystals, our DFT code and VASP agreed within 0.05 eV on a centre and 1 point on a share nine times in ten, but another choice of orbitals often changes a share by 10 to 60% of itself, and typically moves a centre by 0.1 eV, or by 0.3 for an early metal's d and 0.7 for a metal's p."}, "notes": ["Our DFT code projects the states on free atoms' orbitals, made orthogonal by Löwdin's method, and our own script averages over energy, so counts and shares are approximate.", "A shell's centre is the mean energy of the middle 80% of its filled states, over all its element's atoms, and its marks are the means around their 10% and 90% points. Its count includes its share of the bonds, so a formally empty shell has one too.", "What a shell has below the lowest energy that is counted, as in the 2s bands of N, O and F, is left out, so its count can be short.", "Energies are from the valence-band top, and states are counted down to −12 eV. A shell may have gaps between its marks, so its centre is a mean and needn't be a level. Weight in a distant band can pull a mark far out, and the centre too.", "The shares of the highest filled and the lowest empty state are means over any states that are degenerate with them. Those within 0.3 eV can differ, since a flatter band nearby can outweigh that state.", "The rest of the states lies in shells that aren't named, such as most elements' outer s, or in no orbital, as between the atoms. Most metals' empty p shells aren't projected on, so their neighbours' counts and shares take in part of that weight.", "The d shell of Y is wide enough to take in part of the neighbours' states, so its weight in the filled states can be too high.", "These states are calculated without spin–orbit coupling, which would split I 5p.", "The remaining notes are on the crystal's structure and ground state.", "The gap of a halide in r²SCAN+rVV10 is typically 25 to 35% too narrow, by our tests.", "With spin–orbit coupling a gap in r²SCAN+rVV10 is usually too narrow, so it needn't be nearer the real one than the gap without."], "structure": {"cell": {"a": 4.318, "b": 4.319, "c": 14.493}, "sites": [["Y", "2a", 0, 0, 0], ["I", "4j", 0.5, 0, 0.1472], ["F", "2d", 0.5, 0, 0.5]], "relaxed_in": "r²SCAN+rVV10", "starting_structure": "a calculated one from the Alexandria database"}, "values": {"filled_shells": {"Y 4d": {"electrons_per_atom": 1.4, "centre_eV": -3.24, "lower_mark_eV": -9.6, "upper_mark_eV": -0.9}, "I 5p": {"electrons_per_atom": 5.3, "centre_eV": -1.39, "lower_mark_eV": -2.5, "upper_mark_eV": -0.5}, "F 2p": {"electrons_per_atom": 5.6, "centre_eV": -5.01, "lower_mark_eV": -6.1, "upper_mark_eV": -4.7}}, "shares_within_0.3_eV_of_the_valence_band_top_percent": {"I 5p": 95, "Y 4d": 4, "the rest": 1}, "shares_within_0.3_eV_of_the_conduction_band_bottom_percent": {"Y 4d": 84, "I 5p": 7, "the rest": 8}, "shares_of_the_highest_filled_state_percent": {"I 5p": 99, "Y 4d": 1}, "shares_of_the_lowest_empty_state_percent": {"Y 4d": 84, "I 5p": 5, "the rest": 11}}, "ground_state": {"method": "r²SCAN+rVV10", "program": "our DFT code", "energy_above_hull_meV_per_atom": 46, "magnetic_order": "none"}, "run_times": {"this_property": ["Our DFT code, r²SCAN+rVV10 single point with density of states (4 atoms, 6×6×6 k-mesh, 14×14×14 k-mesh for the density of states): 10 s on 16 vCPUs (Intel Xeon)."]}}